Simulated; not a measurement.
{"film": "ScSi", "face": "ScSi(010)", "precursor": "Sc(Me-amd)3", "co_reactants": ["Si2H6"], "abbreviations": {"HMe-amd": "N,N'-dimethylacetamidine, C4H10N2", "Me-amd": "N,N'-dimethylacetamidinate, C4H9N2"}, "about": "A calculated cycle of thermal atomic layer deposition (ALD), in growth on one face of the film itself, so it says nothing of nucleation on another material. Its values are calculated, and use a measurement only where they say so. The precursor and the process may never have been tried, and volatility wasn't calculated. * marks an adsorbed species, (g) a gas and (s) a solid. Formulas show which atoms are joined, and no multiple bonds.", "caveat": "In rev-vdW-DF2's tests of this slab with Cl, CO and an adatom, a finer k-mesh than the energies' moved an energy of adsorption by up to 0.01 eV (0.6%), a wider cell (where the site was the same) by 0.007 eV (0.3%), and more held layers by 0.02 eV (1.1%), where the percentages are of those energies' mean size. Its low work function can bring the program's warning of density in the vacuum, but 7.5 Å more vacuum moved the energies of HN(CH₃)₂, CH₃ and Br by at most 0.001 eV (0.1% of their binding).", "series": ["Thermal ALD on ScSi(010) with Si2H6, in which the metal's precursor changes", "Thermal ALD on ScSi(010) from Sc(Me-amd)3, in which the co-reactant changes", "Thermal ALD from Sc(Me-amd)3 and Si2H6, in which the film or its face changes"], "conditions": "Sc(Me-amd)3 at 10 Pa for 2 s, then Si2H6 at 100 Pa for 10 s, each followed by 5 s in vacuum.", "method": {"slab": "The slab was cut from the crystal at rev-vdW-DF2's lattice (a = 3.975, b = 9.870, c = 3.658 Å), and is 7.6 Å thick, with its lowest 50% of atoms held and Sc and Si outermost. In rev-vdW-DF2 it had the lowest surface energy of 26 endings of 9 low-index faces that aren't polar, each in its smallest cell, at chemical potentials midway between those of the film's equilibria with its two neighbouring solids.", "dft": "Plane-wave PAW DFT in our DFT code. Each adsorbed fragment and each step was calculated alone on a slab about 11 to 14 Å wide. Learned potentials proposed poses and paths, and rev-vdW-DF2 gave the structures and the adsorbates' harmonic vibrations. r²SCAN+rVV10, optB88-vdW and RPBE are single points on those. optB88-vdW is close kin to rev-vdW-DF2, so their agreement shows little. RPBE has no dispersion, and can leave a molecule unbound on those structures, which acts as a false barrier to its landing, so its kinetics means little for bulky precursors.", "network": "The steps were listed by rule: the loss of each ligand, the scissions of small fragments, chosen transfers of H and of ligands, and the ways to volatile products. A step outside that list may be faster. A metal complex or silane that any of our cycles doses is taken only in the pose in which it lands, even where a step makes it on the face. Some have a form that is lower by 0.2 to about 2 eV, so such a step can be far too slow. A larger ligand breaks down only by the one or two routes that a rough search with the learned potential PET-MAD found easiest, and takes H in one order. That choice matters: for one Ru precursor, adding other cycles' carbon fragments cut the growth 7 to 600 times, and the precursor's own deposition thousands of times.", "rates": "Harmonic transition-state theory, on the adsorbates' own modes less a saddle's lowest, with those under 50 cm⁻¹ raised to that, and ideal gases with their full entropy. There's no tunnelling, and equivalent paths count once. Diffusion and a molecule's landing in its adsorbed state are assumed to have no barrier. An atom joins or leaves a solid, with no barrier, as a bare adatom. On a flat face a lone one usually lies well above the solid, so the last ligand may leave more easily at a real step or island. A metal atom can also do so with one of the face's O, as at a kink, and in a further run with one halogen. Either can give etching, which may or may not be real. Where DFT's layers of a compound film's own elements, or of Al or Zn, gather into islands, atoms also pass straight between those and the solids, which can speed etching as well as growth, though a step's values are a lone adatom's. Other atoms first have to leave theirs.", "simulation": "Our own mean-field rate equations, with 15 sites a nm² and nothing fitted to measurements, ran from the clean face for up to 100 cycles. Residues can go on building up for thousands, so even a growth that isn't marked as still changing may later fall, or stop. By-products never return, one with a metal, Si or B but no C or H leaves no faster than its vapour pressure in that functional allows (where it isn't also a reactant, and the calculated solids and 100 Pa of O2 can make it up; RPBE's is often many powers of ten above the others', and can give false etching), and the face keeps its structure. In a cycle, residues stay on top and block the face, and a solid that their chemical potentials favour is only noted. The precursor was also run by itself, on the steps that all its cycles on this face share, and once more with its metal's carbides, nitrides, oxides and phosphides free to grow and one atomic layer of the film within reach. Any carbon of its own can also become graphite, with no barrier, in a third such run, and in no other. In those three its own O, and its N except on a nitride, are crowded as its other fragments are. No other solid has a surface of its own, so the model can miss the growth of an oxide that ends a real window. The cycles ended sooner only where they repeated exactly, or were very slow to integrate. Any others are marked as still changing if their deposit varied by over 5% plus 0.005 atoms a nm² in the last 30, unless they swing. A swing's mean can depend on the time steps. The metal and each calculated compound of the film's two elements can grow, with no barrier to nucleation or to mixing, though a bare metal atom reaches a compound only through its pure solid, and one atomic layer of the earlier film can react in each cycle, or in the whole of a reactant's run by itself. Many windows rest on that depth. Si or B that nothing takes up stays adsorbed, so its dose limits itself by assumption. Bare foreign adatoms that are under 1e-20 a site name no solid, unless the face also holds islands of them, or bare carbon chains.", "crowding": "A fragment's binding weakens as in DFT's layers of it, or of one with the same two or more atoms other than H, and steeply beyond the densest, which a small cell can make too sharp for a large ligand. Any other, and NH3, is raised by the layer's spreading pressure times its van der Waals footprint, and if it's volatile by at most its binding. Any attraction in DFT's layers is left out, unless single atoms gather into islands. A gas with a calculated vapour pressure counts as volatile above 1e-4 Pa, a sharp switch that can itself start or stop the growth. Only this cycle's own layers lend their curves, so another cycle on this face may crowd the same fragment differently. A molecule that may lie on top of the layer takes almost no room, so one that evaporates slowly can pile up past a layer. A metal complex's saddle is raised as its reactants are, and any other by the mean of its two sides. There are no hydrogen bonds between unlike species, so NH3 and H2O are hindered too much. In 5678 of our rev-vdW-DF2 calculations of a fragment or a saddle in a layer of another, made after this rule was chosen, the mean rise was 0.52 eV, and 0.80 eV by this rule, whose mean error was 0.50 eV (77% of the rises' mean size). 40% of those layers were of O, CO, Cl or F, and 75% on pure metals. A full layer can jam, since a step's products need their whole size in it, which can give a false lack of growth. Growth can be very sensitive to those sizes: making one residue 7% smaller cut one cycle's a hundredfold, and giving fragments that differ only in H their own sizes, in place of one, moved some onsets by over 200 K, in several functionals alike. The model also assumes that H crowds only H, that bare metal atoms crowd only each other, that a co-reactant's own O, N, halogen, Si, B, Al or Zn species crowd only each other (but for O beside a halide or oxide precursor), and that all the rest crowd each other. In DFT's layers those groups do crowd each other. The assumption stands in for a real layer's defects and for reactions on top of it, so the groups' amounts can add up to more than a real face holds. One further run has a single group. Where a layer was calculated in two cells, and its lone fragment binds more strongly in the wider one than in the narrower, that gain is left out, as is any smaller repulsion."}, "checks_against_measurements": ["This model missed our pass mark against published processes (70% of each outcome right, and temperatures within 50 K, better than guessing their median and 75% in order). So did an earlier version, whose cases guided its changes. It ran at its own doses, on flat faces, and is fitted to no case, but wasn't built blind to any. Growth counted, self-limited or not, at any temperature that the paper tried, unless one foreign solid stayed favoured. The figures are rev-vdW-DF2's. Its new cases are too few for a pass. Of 6 processes that grew the metal, it grew it in 3, but all of those are just old cases with one more dose. In 6 that grew an oxide or a nitride, it grew no metal, but nothing else either. For 7 precursors, its temperatures of decomposition were a mean 219 K from the published ones (42% of the absolute temperature; +162 K with its sign), or 120 K (23%; +40 K) if their carbon can become graphite, against 85 K for guessing their median. Many of the published ones are only upper bounds, and one is disputed. On the old cases, which are no test of the changes, it grew the metal in 19 of the 24 that did (RPBE in 4, and rev-vdW-DF2 in 2 if every adsorbate crowds every other), and wrongly in 3 of the 11 that didn't. It was off by 78 K (16%; +58 K) in 18 lowest reported temperatures of growth, against 47 K for guessing, and by 267 K (50%; +255 K) in 8 of decomposition, or 126 K (24%; +37 K) with graphite, against 86 K. Temperatures outside 50 to 650 °C count as those ends, and without graphite 9 of the 15 precursors didn't decompose below 650 °C. Most of the processes that grew the metal burn the ligands of Ru, Rh or Ir, and none confirms the model's growth from a chloride, or of a silicide or an aluminide.", "The model also missed our pass mark on published processes for Co, Cu, Ni, Pt, W and four nitrides, with no silicide or aluminide among them. They were listed beforehand, but the model was then changed after runs on closely related cycles, and a few weren't calculated. In rev-vdW-DF2 it grew the metal in 13 of 15 that did (7 if every adsorbate crowds every other, and 4 in RPBE), though two of those were only a Cu precursor's own decomposition. The count stayed at 13 until more of nitrogen's steps were added, which made it 14, but that came after these results had been seen, so the gain is no test. It grew the metal in just 2 of 12 more that had been set aside as poorer tests. It grew a conducting nitride in 2 of 10 that did, and only from 450 °C. Of 28 that gave an oxide, another nitride or nothing, it wrongly grew the conductor in 11 (4 with that crowding), and nothing in 14. With O₂ or O₃ as the only co-reactant, all 12 processes of Co, Cu, Ni and W really gave oxides, but it gave the metal in 7. It was off by a mean 122 K (23% of the absolute temperature; +89 K with its sign) in 11 lowest reported temperatures of growth, most of all on the nitrides, against 79 K for guessing their median. In 11 temperatures of decomposition, many only bounds and none on Cu or Ni, it was off by 264 K (51%; +264 K), or 135 K (26%; +84 K) with graphite, against 66 K. Those figures count as 650 °C the 2 that didn't grow below that, and the 7 that didn't decompose (1 with graphite).", "Against the tabulated enthalpies of 26 whole reactions of 12 precursors (halides, carbonyls and RuO₄), for each molecule of precursor, the mean absolute error was 1.57 eV (47% of the mean size) in rev-vdW-DF2, 1.59 (47%) in r²SCAN+rVV10, 1.94 (57%) in optB88-vdW and 1.76 (52%) in RPBE. Every one was too far uphill in every method, so the methods' spread doesn't show this error. VASP repeated three of them in all but RPBE, and was a further 0.05 to 0.36 eV uphill (2% to 13% of the error). In rev-vdW-DF2, 93 differences between them of over 0.3 eV (5.1 on average) were 15% off, and 95% had the right sign. So rev-vdW-DF2 missed our pass mark (0.5 eV and 15%). For 3 that burn two precursors' ligands, the mean absolute error was 5.53 eV (8.9% of the mean size) in rev-vdW-DF2, 4.46 (7.1%) in r²SCAN+rVV10, 5.67 (9.1%) in optB88-vdW and 4.88 (7.8%) in RPBE. So rev-vdW-DF2 missed our pass mark (the same).", "Against 15 barriers of small molecules on Ru, Rh, Ir and NiAl, derived from measurements (three are those of functionals that match molecular beams, one of them RPBE), the mean absolute error was 0.41 eV (46% of the mean size) in rev-vdW-DF2, 0.50 (55%) in r²SCAN+rVV10, 0.35 (39%) in optB88-vdW and 0.16 (18%) in RPBE. On average rev-vdW-DF2 put the 7 from the gas 0.56 eV (77%) too low, the 5 splittings on the surface 0.29 eV (31%) too low and the 3 recombinations 0.28 eV (22%) too high. In rev-vdW-DF2, 29 differences between them of over 0.2 eV (0.87 on average) were 58% off, and 86% had the right sign. So rev-vdW-DF2 missed our pass mark (0.2 eV and 25%, with differences under 50% off and 85% right in sign). RPBE met it. Trends between faces are barely tested. No measured case had a halogen, a precursor or a large ligand, or was on Mo or a silicide.", "Against 9 binding energies of H, O and small molecules on Ru, Rh and Ir, derived from measurements, the mean absolute error was 0.33 eV (29% of the mean size) in rev-vdW-DF2, 0.49 (43%) in r²SCAN+rVV10, 0.33 (29%) in optB88-vdW and 0.29 (25%) in RPBE. In rev-vdW-DF2, all of them were too strong. RPBE's error is mostly that of NH₃ and two alkanes, which it binds too weakly or not at all. In rev-vdW-DF2, 7 differences between them of over 0.2 eV (0.61 on average) were 25% off, and 100% had the right sign. So rev-vdW-DF2 missed our pass mark (0.2 eV and 25%, with differences under 50% off and 85% right in sign). Trends between faces are barely tested. No measured case had a halogen, a precursor or a large ligand, or was on Mo or a compound."], "this_network": {"fragments": 60, "steps": {"with a saddle": 93, "with no saddle on their lowest proposed path": 2}, "layers": 16}, "how_steps_are_given": "Each functional's list is the reaction energy and the barrier (electronic, in eV), and log10 of the rate constant per second at 200, 300 and 400 °C. All are for the bare face, and count from reactants that lie apart, so crowding changes them. A rate is the constant times each reactant's coverage, and a landing's is for one site at its dose's pressure. The bonds and the prefactor are rev-vdW-DF2's, and the prefactor goes with the electronic barrier at 300 °C. The lists of fastest steps rank only scissions, chosen transfers and desorption, and not additions or most other reverse steps, which may be faster.", "cycle": {"simulation": "rev-vdW-DF2's at 400 °C", "outcome": "no growth of ScSi, with solid SiC favoured", "route": "A closed route for one unit of film, which doesn't run at any useful rate. It's pieced together from the commonest steps in any of that simulation's cycles, with a preference for taking up a co-reactant and for ordinary by-products.", "net": {"reaction": "Sc(Me-amd)3(g) + 1/2 Si2H6(g) → ScSi(s) + 3 C2H4(g) + 6 HCN(g) + 6 H2(g)", "electronic energy, and free energy at 200, 300 and 400 °C with each gas at 1 bar, in eV": {"rev-vdW-DF2": [14.39, 3.62, 1.73, -0.16], "r²SCAN+rVV10": [15.76, 4.98, 3.1, 1.2], "optB88-vdW": [14.16, 3.39, 1.5, -0.39], "RPBE": [11.88, 1.1, -0.79, -2.68]}, "agreement": "The functionals disagree on the sign at 300 °C, where they differ by up to 3.89 eV, or 219% of its mean size.", "by_other_methods": {"about": "Enthalpy at 298 K, partly from measurement. The gases and the solid's free atoms are in each method, in Gaussians, with rev-vdW-DF2's vibrations. The atoms condense by their elements' measured enthalpies of sublimation (CRC Handbook, 2000), and a compound forms from its elements in rev-vdW-DF2. It has no spin–orbit coupling, whose lowering of a heavy atom would put deposition further downhill. No rate or simulation uses it. Against the tabulated enthalpies of 12 reductions of gaseous halides and oxides by H₂, the mean absolute error was 0.46 eV (20% of the mean size) in ωB97M-V, 0.55 (23%) in ωB97M(2) and 0.35 (15%) in CCSD(T). So ωB97M-V missed our pass mark (0.5 eV and 15%). On the 26 reactions by which the slabs' methods were checked, the mean absolute error was 0.72 eV (21% of the mean size) in ωB97M-V, 0.85 (25%) in ωB97M(2) and 0.32 (9.4%) in CCSD(T). On the 3 that burn ligands, the mean absolute error was 1.68 eV (2.7% of the mean size) in ωB97M-V, 1.68 (2.7%) in ωB97M(2) and 0.32 (2.1%) in CCSD(T) (on the 1 that gave a value). No scored case had Rh or Ir.", "enthalpy_at_25_°C_eV": {"ωB97M-V": 12.16, "ωB97M(2)": 11.78}}}, "doses": [{"dose": "Sc(Me-amd)3", "sum": "Sc(Me-amd)3(g) → Sc(CH3NC(CH3)NCH2)(Me-amd)* + 2 HCN(g) + 4 H2(g) + C2*", "steps": [{"step": "Sc(Me-amd)3(g) → Sc(Me-amd)3*", "rev-vdW-DF2": [-4.05, 0.0, 3.7, 3.6, 3.6], "r²SCAN+rVV10": [-4.23, 0.0, 3.7, 3.6, 3.6], "optB88-vdW": [-4.31, 0.0, 3.7, 3.6, 3.6], "RPBE": [-0.87, 0.0, 2.0, 0.5, -0.4]}, {"step": "Sc(Me-amd)3* → Sc(CH3NC(CH3)NCH2)(Me-amd)2* + H*", "rev-vdW-DF2": [0.03, 1.11, 3.8, 5.6, 6.8], "r²SCAN+rVV10": [0.01, 1.21, 2.7, 4.6, 6.0], "optB88-vdW": [-0.02, 1.13, 3.6, 5.4, 6.6], "RPBE": [0.03, 1.17, 3.2, 5.0, 6.3], "bonds_at_the_saddle": "C–H 1.72 Å", "log10_prefactor": 15.3}, {"step": "Sc(CH3NC(CH3)NCH2)(Me-amd)2* → Sc(Me-amd)2* + CH3NC(CH3)NCH2*", "rev-vdW-DF2": [-0.38, 0.78, 4.2, 5.5, 6.4], "r²SCAN+rVV10": [-0.25, 0.84, 3.6, 5.0, 6.0], "optB88-vdW": [-0.34, 0.73, 4.8, 6.0, 6.8], "RPBE": [0.88, 3.2, 4.6, 5.7], "bonds_at_the_saddle": "Sc–N 3.22 Å", "log10_prefactor": 12.4}, {"step": "Sc(Me-amd)2* → Sc(CH3NC(CH3)NCH2)(Me-amd)* + H*", "rev-vdW-DF2": [0.05, 0.97, 4.0, 5.5, 6.6], "r²SCAN+rVV10": [0.01, 1.01, 3.6, 5.2, 6.3], "optB88-vdW": [-0.01, 1.0, 3.7, 5.3, 6.4], "RPBE": [0.06, 1.08, 2.9, 4.5, 5.8], "bonds_at_the_saddle": "C–H 1.68 Å", "log10_prefactor": 14.0}, {"step": "CH3NC(CH3)NCH2* → CH3NC(CH3)N* + CH2*", "rev-vdW-DF2": [-0.04, 1.3, 0.6, 2.9, 4.5], "r²SCAN+rVV10": [-0.09, 1.41, -0.6, 1.9, 3.7], "optB88-vdW": [-0.08, 1.22, 1.4, 3.6, 5.1], "RPBE": [-0.13, 1.29, 0.7, 3.0, 4.7], "bonds_at_the_saddle": "C–N 2.28 Å", "log10_prefactor": 14.3}, {"step": "CH3NC(CH3)N* → CH3CNCH3* + N*", "rev-vdW-DF2": [1.04, 1.6, 3.4, 4.7], "r²SCAN+rVV10": [0.6, 1.09, 1.1, 3.0, 4.3], "optB88-vdW": [0.5, 1.04, 1.5, 3.3, 4.6], "RPBE": [0.79, 1.46, -2.9, -0.3, 1.5], "bonds_at_the_saddle": "C–N 1.95 Å", "log10_prefactor": 12.5}, {"step": "CH3CNCH3* → CH3NCCH2* + H*", "rev-vdW-DF2": [-0.31, 0.74, 5.6, 6.7, 7.4], "r²SCAN+rVV10": [-0.33, 0.8, 5.0, 6.1, 7.0], "optB88-vdW": [-0.32, 0.76, 5.4, 6.5, 7.3], "RPBE": [0.05, 1.14, 1.3, 3.1, 4.4], "bonds_at_the_saddle": "C–H 1.71 Å", "log10_prefactor": 13.1}, {"step": "CH3NCCH2* → CH3NCCH* + H*", "rev-vdW-DF2": [-0.14, 0.87, 5.5, 6.9, 7.8], "r²SCAN+rVV10": [-0.17, 0.9, 5.1, 6.6, 7.6], "optB88-vdW": [-0.21, 0.82, 6.0, 7.3, 8.2], "RPBE": [-0.19, 0.87, 5.4, 6.8, 7.8], "bonds_at_the_saddle": "C–H 1.86 Å", "log10_prefactor": 14.5}, {"step": "CH3NCCH* → CH3N* + CHC*", "rev-vdW-DF2": [0.88, 1.4, -0.9, 1.6, 3.3], "r²SCAN+rVV10": [0.93, 1.47, -1.7, 0.9, 2.8], "optB88-vdW": [0.81, 1.34, -0.3, 2.1, 3.7], "RPBE": [0.96, 1.49, -1.9, 0.7, 2.6], "bonds_at_the_saddle": "C–N 2.18 Å", "log10_prefactor": 13.8}, {"step": "CH3N* → CH2N* + H*", "rev-vdW-DF2": [-0.01, 0.71, 7.3, 8.3, 9.0], "r²SCAN+rVV10": [-0.01, 0.77, 6.7, 7.8, 8.6], "optB88-vdW": [-0.07, 0.71, 7.2, 8.3, 9.0], "RPBE": [-0.14, 0.65, 7.9, 8.8, 9.5], "bonds_at_the_saddle": "C–H 1.69 Å", "log10_prefactor": 14.5}, {"step": "CH2N* → HCN* + H*", "rev-vdW-DF2": [0.19, 0.78, 5.9, 7.1, 7.9], "r²SCAN+rVV10": [0.18, 0.86, 5.0, 6.4, 7.3], "optB88-vdW": [0.11, 0.78, 5.9, 7.1, 7.9], "RPBE": [0.17, 0.87, 4.9, 6.3, 7.2], "bonds_at_the_saddle": "C–H 1.60 Å", "log10_prefactor": 13.9}, {"step": "CHC* → C2* + H*", "rev-vdW-DF2": [-0.18, 0.83, 5.2, 6.5, 7.5], "r²SCAN+rVV10": [-0.22, 0.86, 4.8, 6.2, 7.2], "optB88-vdW": [-0.19, 0.89, 4.5, 6.0, 7.0], "RPBE": [-0.1, 0.98, 3.6, 5.2, 6.3], "bonds_at_the_saddle": "C–H 1.62 Å", "log10_prefactor": 13.8}, {"step": "CH2* → CH* + H*", "rev-vdW-DF2": [-0.17, 0.93, 4.3, 5.8, 6.9], "r²SCAN+rVV10": [-0.21, 1.01, 3.5, 5.1, 6.3], "optB88-vdW": [-0.22, 0.93, 4.3, 5.8, 6.9], "RPBE": [-0.18, 1.0, 3.5, 5.2, 6.3], "bonds_at_the_saddle": "C–H 1.65 Å", "log10_prefactor": 14.0}, {"step": "CH* → C* + H*", "rev-vdW-DF2": [0.51, 1.23, 0.9, 3.0, 4.5], "r²SCAN+rVV10": [0.59, 1.33, -0.1, 2.2, 3.8], "optB88-vdW": [0.5, 1.21, 1.2, 3.2, 4.7], "RPBE": [0.7, 1.29, 0.3, 2.5, 4.1], "bonds_at_the_saddle": "C–H 1.84 Å", "log10_prefactor": 13.8}, {"step": "C* + N* → CN*", "rev-vdW-DF2": [-0.91, 1.04, 2.2, 4.1, 5.5], "r²SCAN+rVV10": [-1.04, 1.02, 2.4, 4.3, 5.6], "optB88-vdW": [-0.96, 1.01, 2.5, 4.4, 5.7], "RPBE": [-1.39, 0.86, 4.1, 5.7, 6.8], "bonds_at_the_saddle": "C–N 2.06 Å", "log10_prefactor": 13.2}, {"step": "CN* + H* → HCN*", "rev-vdW-DF2": [0.59, 1.15, 0.8, 2.9, 4.3], "r²SCAN+rVV10": [0.69, 1.25, -0.4, 1.9, 3.5], "optB88-vdW": [0.64, 1.23, -0.2, 2.1, 3.7], "RPBE": [0.65, 1.23, -0.1, 2.1, 3.7], "bonds_at_the_saddle": "C–H 1.42 Å", "log10_prefactor": 13.0}, {"step": "HCN* → HCN(g)", "times": "2", "rev-vdW-DF2": [1.78, 1.78, -2.2, 1.1, 3.3], "r²SCAN+rVV10": [1.89, 1.89, -3.3, 0.1, 2.5], "optB88-vdW": [1.86, 1.86, -3.0, 0.3, 2.7], "RPBE": [1.28, 1.28, 3.1, 5.4, 7.0], "log10_prefactor": 16.7}, {"step": "2 H* → H2*", "times": "4", "rev-vdW-DF2": [0.55, 1.13, 2.1, 4.2, 5.7], "r²SCAN+rVV10": [0.62, 1.21, 1.3, 3.5, 5.1], "optB88-vdW": [0.6, 1.19, 1.5, 3.7, 5.2], "RPBE": [0.55, 1.19, 1.5, 3.7, 5.2], "bonds_at_the_saddle": "H–H 1.36 Å", "log10_prefactor": 14.1}, {"step": "H2* → H2(g)", "times": "4", "rev-vdW-DF2": [0.22, 0.22, 11.9, 12.1, 12.3], "r²SCAN+rVV10": [0.24, 0.24, 11.7, 11.9, 12.1], "optB88-vdW": [0.22, 0.22, 11.8, 12.1, 12.2], "RPBE": [0.05, 0.05, 13.0, 13.1, 13.1], "log10_prefactor": 14.0}]}, {"dose": "Si2H6", "sum": "Sc(CH3NC(CH3)NCH2)(Me-amd)* + 1/2 Si2H6(g) + C2* → ScSi(s) + 3 C2H4(g) + 4 HCN(g) + 2 H2(g)", "steps": [{"step": "Sc(CH3NC(CH3)NCH2)(Me-amd)* → Sc(Me-amd)* + CH3NC(CH3)NCH2*", "rev-vdW-DF2": [1.68, 2.13, -9.7, -5.8, -3.1], "r²SCAN+rVV10": [1.64, 2.12, -9.6, -5.8, -3.0], "optB88-vdW": [1.69, 2.1, -9.4, -5.6, -2.9], "RPBE": [1.36, 2.08, -9.1, -5.4, -2.7], "bonds_at_the_saddle": "Sc–N 3.59 Å", "log10_prefactor": 12.9}, {"step": "Sc(Me-amd)* → Sc(CH3NC(CH3)NCH2)* + H*", "rev-vdW-DF2": [0.11, 1.01, 3.6, 5.2, 6.3], "r²SCAN+rVV10": [0.11, 1.07, 2.9, 4.6, 5.8], "optB88-vdW": [0.07, 1.01, 3.6, 5.2, 6.3], "RPBE": [0.16, 1.1, 2.6, 4.4, 5.6], "bonds_at_the_saddle": "C–H 1.71 Å", "log10_prefactor": 14.1}, {"step": "Sc(CH3NC(CH3)NCH2)* → Sc* + CH3NC(CH3)NCH2*", "rev-vdW-DF2": [1.33, 1.63, -4.8, -1.7, 0.4], "r²SCAN+rVV10": [1.5, 1.83, -6.8, -3.5, -1.1], "optB88-vdW": [1.31, 1.59, -4.3, -1.4, 0.7], "RPBE": [1.13, 1.56, -4.0, -1.1, 0.9], "bonds_at_the_saddle": "Sc–N 4.23 Å", "log10_prefactor": 12.6}, {"step": "CH3NC(CH3)NCH2* → CH3NC(CH3)N* + CH2*", "times": "2", "values": "as above"}, {"step": "CH3NC(CH3)N* → CH3CNCH3* + N*", "times": "2", "values": "as above"}, {"step": "CH3CNCH3* → CH3NCCH2* + H*", "times": "2", "values": "as above"}, {"step": "CH3NCCH2* → CH3NCCH* + H*", "times": "2", "values": "as above"}, {"step": "CH3NCCH* → CH3N* + CHC*", "times": "2", "values": "as above"}, {"step": "Si2H6(g) → Si2H6*", "times": "1/2", "rev-vdW-DF2": [-1.84, 0.0, 5.0, 5.0, 4.9], "r²SCAN+rVV10": [-1.93, 0.0, 5.0, 5.0, 4.9], "optB88-vdW": [-1.88, 0.0, 5.0, 5.0, 4.9], "RPBE": [-0.96, 0.0, 5.0, 5.0, 4.9]}, {"step": "Si2H6* → SiH3SiH2* + H*", "times": "1/2", "rev-vdW-DF2": [-0.35, 0.22, 11.2, 11.5, 11.8], "r²SCAN+rVV10": [-0.36, 0.27, 10.7, 11.1, 11.4], "optB88-vdW": [-0.38, 0.26, 10.7, 11.1, 11.5], "RPBE": [-0.38, 0.26, 10.7, 11.1, 11.4], "bonds_at_the_saddle": "Si–H 2.04 Å", "log10_prefactor": 13.5}, {"step": "SiH3SiH2* → SiH2* + SiH3*", "times": "1/2", "rev-vdW-DF2": [-0.04, 0.67, 6.1, 7.1, 7.9], "r²SCAN+rVV10": [-0.05, 0.7, 5.7, 6.9, 7.7], "optB88-vdW": [0.02, 0.8, 4.6, 6.0, 6.9], "RPBE": [-0.07, 0.84, 4.2, 5.6, 6.6], "bonds_at_the_saddle": "Si–Si 2.65 Å", "log10_prefactor": 13.0}, {"step": "CH3N* → CH2N* + H*", "times": "2", "values": "as above"}, {"step": "CH2N* → HCN* + H*", "times": "2", "values": "as above"}, {"step": "SiH3* → SiH2* + H*", "times": "1/2", "rev-vdW-DF2": [-0.17, 0.23, 10.7, 10.9, 11.1], "r²SCAN+rVV10": [-0.18, 0.24, 10.5, 10.8, 11.0], "optB88-vdW": [-0.1, 0.31, 9.8, 10.2, 10.5], "RPBE": [-0.03, 0.41, 8.7, 9.3, 9.7], "bonds_at_the_saddle": "Si–H 1.97 Å", "log10_prefactor": 12.9}, {"step": "SiH2* → SiH* + H*", "rev-vdW-DF2": [-0.46, 0.2, 11.2, 11.6, 11.8], "r²SCAN+rVV10": [0.22, 11.0, 11.4, 11.7], "optB88-vdW": [-0.5, 0.22, 11.1, 11.5, 11.7], "RPBE": [-0.5, 0.22, 11.0, 11.4, 11.7], "bonds_at_the_saddle": "Si–H 2.05 Å", "log10_prefactor": 13.3}, {"step": "CH2* → CH* + H*", "times": "2", "values": "as above"}, {"step": "SiH* → Si* + H*", "rev-vdW-DF2": [-0.17, 0.4, 9.0, 9.7, 10.2], "r²SCAN+rVV10": [-0.24, 0.42, 8.8, 9.5, 10.1], "optB88-vdW": [-0.21, 0.41, 8.9, 9.6, 10.1], "RPBE": [-0.25, 0.41, 8.9, 9.6, 10.2], "bonds_at_the_saddle": "Si–H 2.40 Å", "log10_prefactor": 13.2}, {"step": "CH* → C* + H*", "times": "2", "values": "as above"}, {"step": "C2* + H* → CHC*", "rev-vdW-DF2": [0.18, 1.01, 2.5, 4.3, 5.6], "r²SCAN+rVV10": [0.22, 1.09, 1.6, 3.6, 5.0], "optB88-vdW": [0.19, 1.08, 1.7, 3.7, 5.1], "RPBE": [0.1, 1.08, 1.7, 3.7, 5.1], "bonds_at_the_saddle": "C–H 1.62 Å", "log10_prefactor": 13.2}, {"step": "CHC* + H* → CH2C*", "times": "3", "rev-vdW-DF2": [-0.16, 0.74, 4.9, 6.3, 7.2], "r²SCAN+rVV10": [-0.18, 0.8, 4.2, 5.7, 6.7], "optB88-vdW": [-0.1, 0.8, 4.3, 5.7, 6.8], "RPBE": [-0.14, 0.82, 4.0, 5.5, 6.6], "bonds_at_the_saddle": "C–H 1.83 Å", "log10_prefactor": 12.7}, {"step": "CH2C* + H* → CH2CH*", "times": "3", "rev-vdW-DF2": [-0.12, 0.76, 5.2, 6.7, 7.7], "r²SCAN+rVV10": [-0.11, 0.84, 4.4, 5.9, 7.0], "optB88-vdW": [-0.12, 0.8, 4.7, 6.2, 7.3], "RPBE": [-0.31, 0.85, 4.3, 5.9, 7.0], "bonds_at_the_saddle": "C–H 1.79 Å", "log10_prefactor": 13.3}, {"step": "CH2CH* + H* → C2H4*", "times": "3", "rev-vdW-DF2": [-0.11, 0.79, 4.8, 6.2, 7.2], "r²SCAN+rVV10": [-0.12, 0.86, 3.9, 5.5, 6.6], "optB88-vdW": [-0.06, 0.84, 4.2, 5.7, 6.8], "RPBE": [-0.1, 0.87, 3.8, 5.4, 6.5], "bonds_at_the_saddle": "C–H 1.87 Å", "log10_prefactor": 13.1}, {"step": "C2H4* → C2H4(g)", "times": "3", "rev-vdW-DF2": [0.91, 0.91, 6.4, 8.1, 9.2], "r²SCAN+rVV10": [1.02, 1.02, 5.3, 7.2, 8.4], "optB88-vdW": [0.96, 0.96, 5.9, 7.6, 8.9], "RPBE": [0.35, 0.35, 12.4, 13.1, 13.1], "log10_prefactor": 16.1}, {"step": "C* + N* → CN*", "times": "2", "values": "as above"}, {"step": "CN* + H* → HCN*", "times": "2", "values": "as above"}, {"step": "HCN* → HCN(g)", "times": "4", "values": "as above"}, {"step": "2 H* → H2*", "times": "2", "values": "as above"}, {"step": "H2* → H2(g)", "times": "2", "values": "as above"}, {"step": "Sc* → Sc(s)", "reaction_energy_eV": {"rev-vdW-DF2": -1.38, "r²SCAN+rVV10": -1.45, "optB88-vdW": -1.35, "RPBE": -1.39}}, {"step": "Sc(s) + Si* → ScSi(s)", "reaction_energy_eV": {"rev-vdW-DF2": -1.31, "r²SCAN+rVV10": -1.31, "optB88-vdW": -1.24, "RPBE": -1.1}}]}]}, "competing_reactions": {"fastest_steps_of_each_reactant_and_ligand": {"Sc(Me-amd)3*": [{"step": "Sc(Me-amd)3* → Sc(CH3NC(CH3)NCH2)(Me-amd)2* + H*", "values": "as above"}, {"step": "Sc(Me-amd)3* → Sc(Me-amd)2* + Me-amd*", "note": "Its top is the highest of several saddles.", "rev-vdW-DF2": [-0.8, 0.88, 3.3, 4.8, 5.9], "r²SCAN+rVV10": [-0.72, 0.92, 2.9, 4.5, 5.6], "optB88-vdW": [-0.76, 0.85, 3.7, 5.1, 6.1], "RPBE": [-1.05, 0.87, 3.5, 4.9, 6.0], "bonds_at_the_saddle": "Sc–N 3.28 Å", "log10_prefactor": 12.6}, {"step": "Sc(Me-amd)3* + H* → Sc(Me-amd)2* + HMe-amd*", "note": "Its top is the highest of several saddles.", "rev-vdW-DF2": [0.46, 1.55, -3.4, -0.6, 1.4], "r²SCAN+rVV10": [0.64, 1.64, -4.4, -1.4, 0.8], "optB88-vdW": [0.56, 1.64, -4.4, -1.3, 0.8], "RPBE": [0.28, 1.62, -4.1, -1.1, 1.0], "bonds_at_the_saddle": "Sc–N 2.26 Å, N–H 1.37 Å", "log10_prefactor": 13.1}, {"step": "Sc(Me-amd)3* → Sc(Me-amd)3(g)", "rev-vdW-DF2": [4.05, 4.05, -19.2, -11.8, -6.7], "r²SCAN+rVV10": [4.23, 4.23, -21.1, -13.4, -8.0], "optB88-vdW": [4.31, 4.31, -21.9, -14.1, -8.6], "RPBE": [0.87, 0.87, 13.0, 13.1, 13.1], "log10_prefactor": 23.8}], "Si2H6*": [{"step": "Si2H6* → SiH3SiH2* + H*", "values": "as above"}, {"step": "Si2H6* → 2 SiH3*", "rev-vdW-DF2": [-0.21, 8.1, 9.0, 9.7], "r²SCAN+rVV10": [-0.23, 0.62, 7.0, 8.1, 8.9], "optB88-vdW": [-0.27, 8.1, 9.1, 9.7], "RPBE": [-0.43, 0.45, 8.8, 9.7, 10.2], "bonds_at_the_saddle": "Si–Si 3.72 Å", "log10_prefactor": 13.6}, {"step": "Si2H6* → Si2H6(g)", "rev-vdW-DF2": [1.84, 1.84, -2.3, 1.1, 3.5], "r²SCAN+rVV10": [1.93, 1.93, -3.2, 0.4, 2.9], "optB88-vdW": [1.88, 1.88, -2.7, 0.8, 3.2], "RPBE": [0.96, 0.96, 7.0, 8.8, 10.1], "log10_prefactor": 17.3}], "Me-amd*": [{"step": "Me-amd* → CH3NC(CH3)NCH2* + H*", "rev-vdW-DF2": [0.45, 1.42, -0.4, 1.9, 3.6], "r²SCAN+rVV10": [0.49, 1.54, -1.6, 0.9, 2.7], "optB88-vdW": [0.4, 1.45, -0.7, 1.7, 3.4], "RPBE": [0.57, 1.53, -1.6, 0.9, 2.7], "bonds_at_the_saddle": "C–H 1.84 Å", "log10_prefactor": 14.4}, {"step": "Me-amd* → CH3CNCH3* + CH3N*", "rev-vdW-DF2": [0.76, 1.65, -4.0, -1.2, 0.8], "r²SCAN+rVV10": [0.86, 1.8, -5.7, -2.6, -0.3], "optB88-vdW": [0.73, 1.56, -3.2, -0.5, 1.5], "RPBE": [0.98, 2.02, -8.0, -4.5, -2.0], "bonds_at_the_saddle": "N–C 2.12 Å", "log10_prefactor": 13.3}]}, "the_precursor_alone": {"about": "One dose and purge of the precursor on the clean face at 400 °C, in rev-vdW-DF2's simulation.", "gases_given_off_less_taken_up_per_nm2": {"H2(g)": 4.3, "Sc(Me-amd)3(g)": -0.99, "HCN(g)": 0.64, "C2H2(g)": 0.068, "CH3NC(CH3)NCH2(g)": 0.02, "CH3NCCH2(g)": 0.012, "CH3CHNCH3(g)": 0.0064}, "left_on_each_nm2": {"C2*": 1.2, "N*": 1.1, "Sc(CH3NC(CH3)NCH2)(Me-amd)*": 0.98, "C*": 0.26, "CN*": 0.17, "CH3NCCH*": 0.06}, "one_of_its_routes": "Sc(Me-amd)3(g) → Sc(CH3NC(CH3)NCH2)(Me-amd)* + HCN(g) + 9/2 H2(g) + 3/2 C2* + N*", "steps": [{"step": "Sc(Me-amd)3(g) → Sc(Me-amd)3*", "values": "as above"}, {"step": "Sc(Me-amd)3* → Sc(CH3NC(CH3)NCH2)(Me-amd)2* + H*", "values": "as above"}, {"step": "Sc(CH3NC(CH3)NCH2)(Me-amd)2* → Sc(Me-amd)2* + CH3NC(CH3)NCH2*", "values": "as above"}, {"step": "Sc(Me-amd)2* → Sc(CH3NC(CH3)NCH2)(Me-amd)* + H*", "values": "as above"}, {"step": "CH3NC(CH3)NCH2* → CH3NC(CH3)N* + CH2*", "values": "as above"}, {"step": "CH3NC(CH3)N* → CH3CNCH3* + N*", "values": "as above"}, {"step": "CH3CNCH3* → CH3NCCH2* + H*", "values": "as above"}, {"step": "CH3NCCH2* → CH3NCCH* + H*", "values": "as above"}, {"step": "CH3NCCH* → CH3N* + CHC*", "values": "as above"}, {"step": "CH3N* → CH2N* + H*", "values": "as above"}, {"step": "CH2N* → HCN* + H*", "values": "as above"}, {"step": "HCN* → HCN(g)", "values": "as above"}, {"step": "CH2* → CH* + H*", "values": "as above"}, {"step": "CH* → C* + H*", "times": "1/2", "values": "as above"}, {"step": "CH* + C* → CHC*", "times": "1/2", "rev-vdW-DF2": [-0.6, 1.1, 1.7, 3.7, 5.1], "r²SCAN+rVV10": [-0.58, 1.15, 1.1, 3.3, 4.8], "optB88-vdW": [-0.62, 1.08, 1.9, 3.9, 5.3], "RPBE": [-0.8, 0.97, 3.1, 4.9, 6.1], "bonds_at_the_saddle": "C–C 2.33 Å", "log10_prefactor": 13.4}, {"step": "CHC* → C2* + H*", "times": "3/2", "values": "as above"}, {"step": "2 H* → H2*", "times": "9/2", "values": "as above"}, {"step": "H2* → H2(g)", "times": "9/2", "values": "as above"}]}, "by_thermodynamics": {"about": "Each reactant's most favourable overall reaction by itself or with the film, whatever its rate, among the calculated solids and this network's gases, by rev-vdW-DF2's free energy at 300 °C.", "Sc(Me-amd)3": {"reaction": "12 ScSi(s) + Sc(Me-amd)3(g) → 7 ScH2(s) + 6 ScN(s) + 12 SiC(s) + 13/2 H2(g)", "electronic energy, and free energy at 200, 300 and 400 °C with each gas at 1 bar, in eV": {"rev-vdW-DF2": [-19.26, -23.01, -23.17, -23.35], "r²SCAN+rVV10": [-21.31, -25.06, -25.21, -25.4], "optB88-vdW": [-21.29, -25.04, -25.2, -25.38], "RPBE": [-10.32, -14.07, -14.22, -14.41]}, "agreement": "The functionals agree on the sign at 300 °C, where they differ by up to 10.99 eV, or 50% of its mean size."}, "Si2H6": {"reaction": "Si2H6(g) → 2 Si(s) + 3 H2(g)", "electronic energy, and free energy at 200, 300 and 400 °C with each gas at 1 bar, in eV": {"rev-vdW-DF2": [-0.58, -1.56, -1.74, -1.92], "r²SCAN+rVV10": [-0.48, -1.46, -1.64, -1.82], "optB88-vdW": [-1.49, -1.67, -1.86], "RPBE": [-0.12, -1.1, -1.28, -1.46]}}}, "decomposition_in_the_gas": {"method": "Single points in Gaussian bases in our DFT code, on PBE0-D3(BJ) structures, for the single steps that a search with the learned potential OrbMol-v2 found likeliest. Saddles have transition-state theory's rates, and bonds that break without one a ceiling, from rejoining at every collision. The rates are for 10 Pa of the vapour in 100 Pa of N2, and are forward ones alone, so less is lost where the products rejoin. Surfaces, chains and routes of several steps aren't counted, and can be far faster. Against 5 measured rates of silanes' and aluminium alkyls' eliminations at high pressure, the rates were off by a mean factor of 18.1 in ωB97M-V, 19.8 in PBE0-D3(BJ) and 86.0 in r²SCAN-D4. As free-energy barriers, in ωB97M-V, 8 differences between them of over 0.2 eV (0.68 on average) were 29% off, and 100% had the right sign. So ωB97M-V missed our pass mark (tenfold, with differences under 50% off and 85% right in sign). No transition metal's rate was checked, nor the slowing at low pressure. These rates aren't in the simulation.", "Sc(Me-amd)3": {"fastest_at_400_°C": "Sc(Me-amd)3 → Sc(CH3NC(CH2)NCH3)(Me-amd) + HMe-amd", "log10 of a ceiling on the calculated channels' forward rate per second at 200, 300 and 400 °C": {"ωB97M-V": [-11.9, -6.5, -2.8], "PBE0-D3(BJ)": [-10.9, -5.7, -2.0], "r²SCAN-D4": [-10.8, -5.7, -2.0], "ωB97M(2)": [-12.3, -6.8, -3.0]}}, "Si2H6": {"fastest_at_400_°C": "Si2H6 → SiH4 + SiH2", "doubts": ["Some of these results are doubtful; see the notes after them."], "log10 of the calculated channels' forward rate per second at 200, 300 and 400 °C": {"ωB97M-V": [-7.6, -3.8, -1.2], "PBE0-D3(BJ)": [-9.8, -5.4, -2.5], "r²SCAN-D4": [-9.9, -5.5, -2.6], "ωB97M(2)": [-8.0, -4.1, -1.5], "CCSD(T)": [-8.0, -4.1, -1.5]}, "notes_on_the_results": {"doubts": ["This molecule is one of the check's. At 327 °C and high pressure, ωB97M-V's rate for single molecules is 25 times too fast."]}}}}, "simulated_growth": {"about": "Simulated every 25 °C. Growth is the metal's atoms a nm² in the last cycle, and counts from 0.15. It's unlimited, as in chemical vapour deposition, if it's over 30 or if a dose of the precursor by itself still deposits over a quarter as much after 200 to 1,900 s of it, on the shared steps, which lack any traps or routes that this cycle's add. That deposit may then still be changing, by tenfold or more. What one reactant deposits otherwise is named at about that share, and etching is a net loss of the metal. Such rates assume an endless supply of gas. Self-limited growth needn't be saturated, since the cycle may clear the residues that stop a reactant by itself. A window is where growth is self-limited, the metal's share of the deposit is within 9 at.% of the film's, the precursor doesn't go on depositing with its residues, and no foreign solid is named. One is named only if it's favoured at the end of every dose (in unlimited growth, of the precursor's), among the elements and the incomplete set of compounds, nearly all binary, that were calculated. The face also has to hold over one atom a nm² of each of its foreign elements, even if only in whole ligands, so a solid may be favoured within a window too. Of several, the one that gains most for each of its atoms is named, though another may be more stable. All four functionals put every checked deposition from a halide, a carbonyl or RuO4 too far uphill, by about half of its enthalpy's mean size, so a lack of growth, or etching, may be false even where they agree.", "doubt": "The precursor's carbon has no sink in the model's main runs, so any that stays shuts the face, and limits the growth by assumption. A lack of deposition by the precursor alone, or a window's upper end, is therefore no sign that it's stable. In the other limit, if its carbon can also become graphite with no barrier, which may be too easy, the precursor alone first goes on depositing at 475 °C in rev-vdW-DF2. Only bare C atoms and chains become graphite, so any other fragments can jam the face, and delay that by over 100 K.", "rev-vdW-DF2": {"outcomes": {"50 to 100 °C": "no growth of ScSi, with solid SiC favoured", "125 to 300 °C": "no growth of ScSi, with solid C favoured", "325 to 650 °C": "no growth of ScSi, with solid SiC favoured"}, "°C": [100, 150, 200, 250, 300, 350, 400], "Sc in a cycle": [0, 0, 0, 0, 0, 0, 0.0065], "Si in a cycle": [0, 0, 0, 0, 0, 0, 0.0065], "Sc from the precursor alone, with no sink for its carbon": [0, 0, 0, 0, 0, 0, 0.0056], "Sc from the precursor alone, if its residues can form solids, and its carbon graphite, with no barrier": [0, 0, 0, 0, 0, 0, 0.0086], "still_changing_in_the_last_cycle": "425 °C", "C left in broken ligands by its first dose": [4.5, 4.1, 4.6, 7.5, 7.5, 7.5, 7.0], "at_400_°C_where_the_cycles_give_no_growth": {"left_on_each_nm2": {"Si*": 17, "C2*": 4.3, "N*": 2.9, "Sc(CH3NC(CH3)NCH2)(Me-amd)*": 0.34}, "most_limiting_step": "None was confirmed. Making Sc(CH3NC(CH3)NCH2)(Me-amd)* → Sc(Me-amd)* + CH3NC(CH3)NCH2* ten times faster both ways raises the growth a few cycles later from 0.0061 to 0.024, the most of 5 tried that pile up no residue, but that gain fades. Over the last 20 of 200 more cycles the mean growth is 0.0017 with that haste, and 0.0022 without. No other step was followed so long."}}, "r²SCAN+rVV10": {"outcomes": {"50 to 650 °C": "no growth of ScSi, with solid SiC favoured"}, "°C": [100, 150, 200, 250, 300, 350, 400], "Sc in a cycle": [0, 0, 0, 0, 0, 0, 0.0051], "Si in a cycle": [0, 0, 0, 0, 0, 0, 0.0051], "Sc from the precursor alone, with no sink for its carbon": [0, 0, 0, 0, 0, 0, 0], "Sc from the precursor alone, if its residues can form solids, and its carbon graphite, with no barrier": [0, 0, 0, 0, 0, 0, 0], "C left in broken ligands by its first dose": [4.4, 4.0, 4.1, 4.7, 7.5, 7.5, 7.4], "at_400_°C_where_the_cycles_give_no_growth": {"left_on_each_nm2": {"Si*": 16, "C2*": 4.1, "N*": 3.6, "Sc(CH3NC(CH3)NCH2)(Me-amd)*": 0.28}, "most_limiting_step": "None was confirmed. Making Sc(CH3NC(CH3)NCH2)(Me-amd)* → Sc(Me-amd)* + CH3NC(CH3)NCH2* ten times faster both ways raises the growth a few cycles later from 0.0047 to 0.011, the most of 29 tried that pile up no residue, but that gain fades. Over the last 20 of 200 more cycles the mean growth is 0.00011 with that haste, and 0.00052 without. No other step was followed so long."}}, "optB88-vdW": {"outcomes": {"50 °C": "no growth of ScSi, with solid SiC favoured", "75 to 300 °C": "no growth of ScSi, with solid C favoured", "325 to 650 °C": "no growth of ScSi, with solid SiC favoured"}, "°C": [100, 150, 200, 250, 300, 350, 400], "Sc in a cycle": [0, 0, 0, 0, 0, 0, 0], "Si in a cycle": [0, 0, 0, 0, 0, 0, 0], "Sc from the precursor alone, with no sink for its carbon": [0, 0, 0, 0, 0, 0, 0.0074], "Sc from the precursor alone, if its residues can form solids, and its carbon graphite, with no barrier": [0, 0, 0, 0, 0, 0, 0.013], "C left in broken ligands by its first dose": [4.6, 4.1, 5.2, 7.5, 7.5, 7.4, 6.8], "at_400_°C_where_the_cycles_give_no_growth": {"left_on_each_nm2": {"Si*": 16, "C2*": 4.2, "N*": 3.8, "Sc(CH3NC(CH3)NCH2)(Me-amd)*": 0.16}, "most_limiting_step": "None was confirmed. Making Sc(CH3NC(CH3)NCH2)(Me-amd)* → Sc(Me-amd)* + CH3NC(CH3)NCH2* ten times faster both ways raises the growth a few cycles later from 0.0041 to 0.0094, the most of 26 tried that pile up no residue, but that gain fades. Over the last 20 of 200 more cycles the mean growth is 0.00081 with that haste, and 0.001 without. No other step was followed so long."}}, "RPBE": {"outcomes": {"50 to 650 °C": "no growth of ScSi"}, "°C": [100, 150, 200, 250, 300, 350, 400], "Sc in a cycle": [0, 0, 0, 0, 0, 0, 0], "Si in a cycle": [0, 0, 0, 0, 0, 0, 0], "Sc from the precursor alone, with no sink for its carbon": [0, 0, 0, 0, 0, 0, 0], "Sc from the precursor alone, if its residues can form solids, and its carbon graphite, with no barrier": [0, 0, 0, 0, 0, 0, 0], "C left in broken ligands by its first dose": [0, 0, 0, 0, 0, 0, 0], "at_400_°C_where_the_cycles_give_no_growth": {"left_on_each_nm2": {"Si*": 14}, "most_limiting_step": "None was confirmed. Making Sc(CH3NC(CH3)NCH2)(Me-amd)* → Sc(Me-amd)* + CH3NC(CH3)NCH2* ten times faster both ways raises the growth a few cycles later from 2.3e-06 to 9.4e-06, the most of 29 tried that pile up no residue, but that gain fades. Over the last 20 of 200 more cycles the mean growth is 2.3e-06 with that haste, and 2.3e-06 without. No other step was followed so long."}}, "rev-vdW-DF2, if every adsorbate crowds every other": {"50 to 250 °C": "no growth of ScSi", "275 to 325 °C": "no growth of ScSi, with solid SiC favoured", "350 to 375 °C": "no growth of ScSi, with solid Si3N4 favoured", "400 to 650 °C": "no growth of ScSi"}}, "one_simulated_cycle": {"about": "Cycle 100 of rev-vdW-DF2's simulation at 400 °C, on each nm². Only the largest amounts are given.", "doses": [{"dose": "Sc(Me-amd)3", "gases_given_off_less_taken_up": {"H2(g)": 0.022, "HCN(g)": 0.014}, "left_after_its_purge": {"Si*": 17, "C2*": 4.3, "N*": 2.9, "Sc(CH3NC(CH3)NCH2)(Me-amd)*": 0.34, "C*": 0.061}, "change_in_solids": {}}, {"dose": "Si2H6", "gases_given_off_less_taken_up": {"H2(g)": 0.046, "HCN(g)": 0.0084}, "left_after_its_purge": {"Si*": 17, "C2*": 4.3, "N*": 2.9, "Sc(CH3NC(CH3)NCH2)(Me-amd)*": 0.34, "C*": 0.058}, "change_in_solids": {}}], "atoms_still_piling_up_in_each_cycle": {"C": 0.0086}}, "simulated_window_up_to_400_°C": {"rev-vdW-DF2": "none", "r²SCAN+rVV10": "none", "optB88-vdW": "none", "RPBE": "none", "agreement": "No functional has one.", "rev-vdW-DF2, if every adsorbate crowds every other": "none"}}